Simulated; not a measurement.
{"formula": "ZrCr6P4", "space_group": "P-6m2", "property": "magnetic ground state among collinear orders", "method": {"name": "r²SCAN", "program": "dft", "known_error": "On metals of V to Ni other than oxides and halides in our tests, it told rightly whether a magnet has a net moment or is an antiferromagnet in 82 of 96, made strong magnets' net moments 14% too large on average, and gave moments to 13 of 22 that have no magnetic order. Its competing phases and elements may have used any of our builds. Put on one zero, their energies agreed within 0.13 meV per atom in nine of ten, but about one magnetic run in fifty ended in another state."}, "notes": ["The moments are spins alone, and a site's is that within a sphere whose radius is about 0.4 of its atom's shortest bond.", "A label such as Cr1 counts that element's sites, in the structure's order.", "Moments that are too large can reverse the polarisation's sign, as they do in iron.", "r²SCAN puts the magnetic metals Cr, Fe and Co too low in energy beside many of their compounds, so one that has been made can seem unstable, most of all where that element is among its competing phases.", "In our tests r²SCAN made most magnetic metals' net moments too large, a few by over half. A weak moment can be several times too large, and even a large one may not be real."], "caution": "Some of these results are doubtful; see the notes after them.", "values": {"magnetic_order": "ferrimagnetic", "kind_of_order_is_decided_in_this_method": true, "net_moment_μB_per_formula_unit": 0.72, "magnetisation_T": 0.057, "site_moments_μB": {"Zr": 0.03, "Cr1": [2.37, -2.27], "Cr2": [2.02, -1.42], "P2": [0.04, 0.01]}, "spin_polarisation_at_fermi_level_percent": -13, "list_of_orders": [{"order": "the ground state's order (spins opposed in 2/3 of the Cr2–Cr2 pairs at 2.68 Å, 2/3 of the Cr1–Cr1 pairs at 2.70 Å, 1/3 of the Cr1–Cr2 pairs at 2.78 Å and 2/3 of the Cr1–Cr1 pairs at 4.25 Å)", "energy_meV_per_magnetic_atom": -46}, {"order": "spins opposed in none of the Cr2–Cr2 pairs at 2.68 Å, 2/3 of the Cr1–Cr1 pairs at 2.70 Å, none of the Cr1–Cr2 pairs at 2.78 Å and none of the Cr1–Cr1 pairs at 4.25 Å", "energy_meV_per_magnetic_atom": -32}, {"order": "spins opposed in 2/3 of the Cr2–Cr2 pairs at 2.68 Å, 2/3 of the Cr1–Cr1 pairs at 2.70 Å, 2/3 of the Cr1–Cr2 pairs at 2.78 Å and none of the Cr1–Cr1 pairs at 4.25 Å", "energy_meV_per_magnetic_atom": -32}, {"order": "parallel spins", "energy_meV_per_magnetic_atom": 0}]}, "structure": {"cell": {"a": 6.951, "c": 3.514}, "sites": [["Zr", "1a", 0, 0, 0], ["Cr", "3j", 0.5374, 0.4626, 0], ["Cr", "3k", 0.2048, 0.7952, 0.5], ["P", "1c", "1/3", "2/3", 0], ["P", "3k", 0.8211, 0.1789, 0.5]], "relaxed_in": "r²SCAN", "starting_structure": "a calculated one, made by putting other elements into a structure from the Materials Project or the Crystallography Open Database and relaxing it with the learned potential PET-OMat"}, "ground_state": {"method": "r²SCAN", "program": "dft", "energy_above_hull_meV_per_atom": 30}, "notes_on_the_results": {"notes": ["By their coarse meshes of k-points, the list's energies can be several meV off.", "The polarisation is averaged over about 0.1 eV, and is negative since it favours the minority spin.", "Spins are opposed in 2/3 of the Cr2–Cr2 pairs at 2.68 Å and in 2/3 of the Cr1–Cr1 pairs at 2.70 Å.", "This is the lowest state found from 36 collinear starts. The list's distances and energies, per Cr, are from rougher runs with fewer k-points, on one structure close to the final one. With the two compared states relaxed and with the full k-points, this state lies 38 meV per Cr below parallel spins. The list leaves out further states, from −8.7 up.", "By our own fit to the orders' energies, the couplings compete. So a non-collinear order, which this search leaves out, is likely to be lower.", "In its magnetic order, a distortion strains the crystal by up to 0.4% and shifts atoms by up to 0.05 Å, which is averaged out in the structure that is given."]}}